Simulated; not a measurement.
{"step": "SiCl2F2* → SiClF2* + Cl*", "face": "NiSi₂(111)", "about": "Part of a network of reactions for the thermal atomic layer deposition of NiSi2 on itself. The slab was cut from the crystal at rev-vdW-DF2's lattice (a = 5.437 Å), and is 10.9 Å thick, with its lowest 50% of atoms held and Si outermost. In rev-vdW-DF2 it had the lowest surface energy of 18 endings of 9 low-index faces that aren't polar, each in its smallest cell, at chemical potentials midway between those of the film's equilibria with its two neighbouring solids. In rev-vdW-DF2's tests of this slab with Cl, CO and an adatom, a finer k-mesh than the energies' moved an energy of adsorption by up to 0.02 eV (2.5%), a wider cell (where the site was the same) by 0.009 eV (1.1%), and more held layers by 0.01 eV (1.2%), where the percentages are of those energies' mean size.", "method": "Plane-wave PAW DFT in our DFT code. rev-vdW-DF2 made the structures and vibrations, from starts that learned potentials proposed, and r²SCAN+rVV10, optB88-vdW and RPBE are single points on those structures. optB88-vdW is close kin to rev-vdW-DF2, so their agreement shows little, and RPBE has no dispersion, so it binds large fragments too weakly. A star marks what is adsorbed. Each fragment is alone in its cell on a clean face, where a film that grows is crowded and rough. Energies are electronic, with no zero-point energy unless they say so. The slab is Ni36Si72, with its lowest 54 atoms held, in a cell of 1.15 nm² by 30 Å, with a dipole correction. Its k-mesh is 2×2 shifted for structures and 3×3 shifted for energies, which are extrapolated from a Gaussian smearing of 0.2 eV. Each energy had a search for lower electronic states. rev-vdW-DF2's also tested for a magnet, and the other methods have spin only where it found one. Wavenumbers are with the slab held still, so by the reduced mass the stretch of a bond to one of its atoms is too low, by up to about half where that atom is much the lighter. Reactants and products are each at their lowest found, and apart, from runs that aren't among those timed here. For a metal complex that any cycle doses, a whole silane, H2, O2, O3 and N2O, that is only among the forms in which it lands from the gas. Free molecules and solids were relaxed in rev-vdW-DF2 too, in cells and meshes of their own, and each method has one cutoff for them and the slab. Atoms count as bonded within 1.22 times the sum of their covalent radii plus 0.1 Å, and hollows of different stacking aren't told apart.", "search": "The learned potential PET-MAD began 18 scans and 40 guesses with the bonds half made, and refined the lowest, which it also tried at 24 other places. Another learned potential climbed from 32 copies of the lowest tops. DFT tried 3 of the lowest paths, and a lower one may exist. Moves between sites and conformers are taken to be faster than the step. One calculator jumped between all these structures, which is the likely cause of any warning on its trajectory's energy.", "known_errors": ["Against 15 barriers of small molecules on Ru, Rh, Ir and NiAl, derived from measurements (three are those of functionals that match molecular beams, one of them RPBE), the mean absolute error was 0.41 eV (46% of the mean size) in rev-vdW-DF2, 0.50 (55%) in r²SCAN+rVV10, 0.35 (39%) in optB88-vdW and 0.16 (18%) in RPBE. On average rev-vdW-DF2 put the 7 from the gas 0.56 eV (77%) too low, the 5 splittings on the surface 0.29 eV (31%) too low and the 3 recombinations 0.28 eV (22%) too high. In rev-vdW-DF2, 29 differences between them of over 0.2 eV (0.87 on average) were 58% off, and 86% had the right sign. So rev-vdW-DF2 missed our pass mark (0.2 eV and 25%, with differences under 50% off and 85% right in sign). RPBE met it. Trends between faces are barely tested. No measured case had a halogen, a precursor or a large ligand, or was on Mo or a silicide.", "A random 162 steps were searched again on PET-MAD alone, about three times as hard and from another seed. In rev-vdW-DF2 its top was over 0.1 eV lower (about 14% of a typical barrier) in 24, and that much higher in 11. Only 10 of the lower ones were converged saddles that lead to the products, and those were at most 0.5 eV lower.", "As a test of the program alone, VASP made r²SCAN+rVV10 single points on the same structures for 1099 steps of smaller fragments without spin. Its barriers differed from our DFT code's by a mean 0.004 eV (0.6% of their mean size), and by at most 0.03."], "outcome": "The top is a saddle that was converged on DFT's forces, with a negative curvature along its mode. DFT relaxations from its two sides gave the structures before and after it. Those could stop at 0.05 eV/Å, so either may be a shelf and no true minimum.", "top_above_the_reactants_eV": {"rev-vdW-DF2": 0.62, "r²SCAN+rVV10": 0.74, "optB88-vdW": 0.62, "RPBE": 0.98, "range": "0.36 eV, 49% of their mean size (0.12 eV without RPBE)"}, "top_above_the_free_molecule_eV": {"rev-vdW-DF2": 0.3, "r²SCAN+rVV10": 0.4, "optB88-vdW": 0.2, "RPBE": 1.15, "range": "0.95 eV, 185% of their mean size (0.20 eV without RPBE)", "signs": "agree"}, "reaction_energy_eV": {"rev-vdW-DF2": -0.86, "r²SCAN+rVV10": -0.95, "optB88-vdW": -0.87, "RPBE": -0.69, "range": "0.26 eV, 31% of their mean size (0.09 eV without RPBE)", "signs": "agree"}, "rates": {"about": "By transition-state theory, at kT/h over the highest in free energy of the top and the two sides, with no tunnelling, diffusion or count of equivalent paths. Where two fragments meet, a constant is per site, and is to be multiplied by both coverages. The adsorbate's atoms vibrate harmonically on a rigid slab, with imaginary modes and those under 50 cm⁻¹ raised to that, which understates the entropy of what is loosely bound.", "°C": [200, 300, 400], "forward": {"rev-vdW-DF2_zero_point_change_to_the_top_eV": -0.04, "rev-vdW-DF2_prefactor_over_the_top_at_300_°C_per_s": "1.0e+12", "log10_rate_constant_per_s": {"rev-vdW-DF2": [5.7, 6.8, 7.6], "r²SCAN+rVV10": [4.4, 5.8, 6.7], "optB88-vdW": [5.8, 6.9, 7.7], "RPBE": [1.9, 3.7, 5.0], "range": [3.9, 3.2, 2.7], "range_without_RPBE": [1.4, 1.1, 1.0]}}, "backward": {"rev-vdW-DF2_zero_point_change_to_the_top_eV": -0.02, "rev-vdW-DF2_prefactor_over_the_top_at_300_°C_per_s": "1.9e+12", "log10_rate_constant_per_s": {"rev-vdW-DF2": [-3.3, -0.6, 1.3], "r²SCAN+rVV10": [-5.6, -2.5, -0.3], "optB88-vdW": [-3.4, -0.6, 1.3], "RPBE": [-5.3, -2.2, -0.1], "range": [2.3, 1.9, 1.6], "range_without_RPBE": [2.3, 1.9, 1.6]}}, "from_the_gas": {"about": "Of an ideal gas that is trapped at every collision, and then either leaves or takes this step, on 15 sites a nm².", "collisions_per_site_and_s_at_10_Pa": [6900.0, 6300.0, 5800.0], "log10_chance_per_collision": {"rev-vdW-DF2": [-7.5, -6.8, -6.2], "r²SCAN+rVV10": [-8.5, -7.6, -6.9], "optB88-vdW": [-6.4, -5.9, -5.5], "RPBE": [-16.6, -14.3, -12.6], "range": [10.2, 8.4, 7.1], "range_without_RPBE": [2.1, 1.7, 1.4]}}}, "in_rev-vdW-DF2": {"apart": {"SiCl2F2*": "no bond to the slab", "Cl*": "Cl to 1 Si", "SiClF2*": "Si to 1 Si"}, "along_the_path": {"before": {"eV_against_the_top_on_the_structures_mesh": -0.65, "parting_Si2–Cl5_Å": 2.02, "bonded": "no bond to the slab"}, "top": {"eV_against_the_top_on_the_structures_mesh": 0.0, "parting_Si2–Cl5_Å": 2.29, "bonded": "Si to 1 Si"}, "after": {"eV_against_the_top_on_the_structures_mesh": -1.43, "parting_Si2–Cl5_Å": 4.0, "bonded": "Si to 1 Si; Cl to 1 Si"}}, "at_the_top": {"bonds_to_the_slab_Å": {"Si2–Si(s)": [2.49]}, "own_bonds_Å": {"F1–Si2": 1.62, "Si2–F3": 1.64, "Si2–Cl4": 2.1, "Si2–Cl5": 2.29}, "bader_charge_e": -0.46, "bader_charges_e": {"F1": -0.84, "Si2": 2.61, "F3": -0.86, "Cl4": -0.73, "Cl5": -0.65}, "work_function_eV": {"clean": 4.74, "with_it": 5.81}, "largest_move_of_a_slab_atom_Å": 0.1, "wavenumbers_cm-1": "108i 30 35 44 76 107 153 157 212 286 292 394 466 753 814", "structure_Å": "F1 0.00 0.00 4.14; Si2 -0.19 -0.35 2.57; F3 1.20 -1.19 2.47; Cl4 -1.90 -1.56 2.74; Cl5 -0.74 1.86 2.34; Si(s) -0.16 -0.45 0.09"}}, "notes": ["SiCl2F2* is taken as it lands from the gas, with no full bond from its Si to the slab. A form with one may be much lower, and may be the one in which it lands on another face.", "In RPBE the reactant lies above the free molecule at this structure, so that method's rates here mean little."], "run_times": ["a search for a fragment's poses with the learned potential PET-MAD (113 atoms): 789 s on 16 vCPUs (AMD EPYC).", "a search for a step's saddles with the learned potential PET-MAD (113 atoms): 2,674 s on 16 vCPUs (AMD EPYC).", "rev-vdW-DF2 search for a saddle and its ends in our DFT code, with the learned potential PET-MAD choosing the steps, 2 runs (113 atoms): 421 to 3,807 s each on 16 vCPUs (AMD EPYC, Intel Xeon).", "rev-vdW-DF2 relaxation of a slab in our DFT code (108 atoms): 33 s on 16 vCPUs (AMD EPYC).", "rev-vdW-DF2 single point on a slab in our DFT code, with a search for lower electronic states, 3 runs (108 to 113 atoms): 26 to 821 s each on 16 vCPUs (AMD EPYC).", "r²SCAN+rVV10 single point on a slab in our DFT code, with a search for lower electronic states, 2 runs (108 to 113 atoms): 154 to 202 s each on 16 vCPUs (AMD EPYC).", "optB88-vdW single point on a slab in our DFT code, with a search for lower electronic states, 2 runs (108 to 113 atoms): 47 to 58 s each on 16 vCPUs (AMD EPYC).", "RPBE single point on a slab in our DFT code, with a search for lower electronic states, 2 runs (108 to 113 atoms): 34 to 170 s each on 16 vCPUs (AMD EPYC, Intel Xeon).", "searches for saddles and their ends with a learned potential, and not DFT (113 atoms): 29 s on one shared H100.", "rev-vdW-DF2 force constants of an adsorbate by finite differences in our DFT code (113 atoms): 686 s on 16 vCPUs (Intel Xeon)."]}